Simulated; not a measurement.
{"formula": "Pd9Au2Sn", "space_group": "P4/mmm", "property": "plasma frequency and Fermi velocity", "method": {"name": "r²SCAN", "program": "The DFT code and BoltzTraP2 26.3.1", "known_error": "In our tests on 28 metals, its plasma frequencies missed the measured ones by 13% in the median and were mostly too high, most of all in the magnets Fe and FeSn, at 1.7 and 2.6 times the measured."}, "notes": ["BoltzTraP2 interpolated the bands from 12903 irreducible k-points. The sums over the Fermi surface are at 300 K, without spin–orbit coupling. The plasma frequency is Drude's, unscreened. All electrons are taken to have one mean free path λ, which isn't calculated. Correlations that make electrons heavier are left out."], "structure": {"cell": {"a": 4.01, "c": 11.696}, "sites": [["Pd", "1a", 0, 0, 0], ["Pd", "2e", 0, 0.5, 0.5], ["Pd", "2g", 0, 0, 0.333], ["Pd", "4i", 0, 0.5, 0.1652], ["Au", "2h", 0.5, 0.5, 0.334], ["Sn", "1c", 0.5, 0.5, 0]], "relaxed_in": "r²SCAN", "starting_structure": "a calculated one from the Alexandria database"}, "values": {"plasma_frequency_eV": 3.89, "rms_fermi_velocity_1e5_m_per_s": 3.32, "resistivity_times_mean_free_path_1e-16_ohm_m2": 13.4, "lowest_plasma_frequency_eV": 3.44, "highest_plasma_frequency_eV": 4.09, "resistivity_times_mean_free_path_along_best_axis_1e-16_ohm_m2": 12.9, "resistivity_times_mean_free_path_along_worst_axis_1e-16_ohm_m2": 14.7}, "ground_state": {"method": "r²SCAN", "program": "dft", "energy_above_hull_meV_per_atom": 14, "magnetic_order": "none"}, "notes_on_the_results": {"notes": ["The plasma frequency is 4.09 eV in the ab plane and 3.44 along c, with a root mean square of 3.89. On their own k-mesh, these sums have 0.82 states per eV and atom at the Fermi level.", "The resistivity times λ is 12.9 × 10⁻¹⁶ Ω m² in the ab plane and 14.7 along c, with a harmonic mean of 13.4."]}, "run_times": {"this_property": ["r²SCAN single point with band energies (12 atoms, 256 k-points, bands at 50 k-points): 33 s on 4 vCPUs (Intel Xeon).", "r²SCAN single point with band energies, 37 runs (12 atoms, 256 k-points): from 7 s (bands at 115 k-points) to 62 s (bands at 717 k-points) on 16 vCPUs, summing to 18 min.", "BoltzTraP2, band interpolation and Boltzmann transport, 5 runs (12 atoms): from 6 s (11 bands, 50 irreducible k-points) to 30 s (12 bands, 1,734 irreducible k-points) on 4 vCPUs (AMD EPYC), summing to 59 s.", "BoltzTraP2, band interpolation and Boltzmann transport, 2 runs (12 atoms, 12 bands): 1.9 min (4,800 irreducible k-points) and 15 min (12,903 irreducible k-points) on 32 vCPUs.", "Together these used 14 vCPU-hours."]}}